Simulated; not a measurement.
{"formula": "CaFeP4O12", "space_group": "C2/c", "property": "effective masses", "method": {"name": "r²SCAN+U without spin–orbit coupling or phonons, as the bare bands' conductivity masses, averaged over each edge's carriers at 300 K", "program": "The DFT code and BoltzTraP2 26.3.1"}, "notes": ["A carrier's mass is the harmonic mean over directions.", "The distance to the next band is the least at one k-point, among the states within 0.1 eV of the edge.", "The moments are held in their order, which a real crystal may have lost at 300 K. Another order, even of nearly the same energy, can halve or double a heavy mass.", "Values are capped at 50 mₑ. A heavier mass is only rough, and the interpolation's noise can make it far too light.", "These masses can depend strongly on the U, and with the same U two codes differed by a quarter in one of our tests. Real carriers in such a crystal may hop as small polarons, which are left out.", "Coordinates of k are in the reciprocal axes of the conventional cell.", "The remaining notes are on the crystal's structure and ground state.", "In our tests on oxides, the gap in r²SCAN with a U missed measured ones by 0.5 eV on average, and was about as often too wide as too narrow.", "r²SCAN+U can choose the wrong magnetic order, or give one to a crystal that really has none."], "caution": "Some of these results are doubtful; see the notes after them.", "values": {"electron_mass_mₑ": "over 50", "electron_masses_by_direction_mₑ": {"at 9° from the normal to the ab plane": "over 50", "along b": "over 50", "at 9° from a": "over 50"}, "electron_density_of_states_mass_mₑ": 25, "effective_density_of_conduction_states_at_300_K_per_cm3": 3.2e+21, "conduction_bottom_at": "zone-boundary point k = (1, 0, 0)", "distance_to_the_next_conduction_band_of_its_spin_eV": 0.03, "hole_mass_mₑ": "over 50", "hole_masses_by_direction_mₑ": {"at 2° from a": "over 50", "along b": "over 50", "at 2° from the normal to the ab plane": "over 50"}, "hole_density_of_states_mass_mₑ": 28, "effective_density_of_valence_states_at_300_K_per_cm3": 3.7e+21, "valence_top_at": "zone-boundary point k = (1, 0, 0)", "distance_to_the_next_valence_band_of_its_spin_eV": 1.49}, "structure": {"cell": {"a": 12.355, "b": 8.741, "c": 9.964, "beta": 119.43}, "sites": [["Ca", "4e", 0, 0.549, 0.25], ["Fe", "4c", 0.25, 0.25, 0], ["P", "8f", 0.0043, 0.2208, 0.472], ["P", "8f", 0.1912, 0.0021, 0.6982], ["O", "8f", 0.0402, 0.3595, 0.4198], ["O", "8f", 0.0522, 0.2392, 0.9252], ["O", "8f", 0.0871, 0.1198, 0.1756], ["O", "8f", 0.1233, 0.1119, 0.5523], ["O", "8f", 0.2098, 0.4214, 0.8209], ["O", "8f", 0.2294, 0.0854, 0.8438]], "relaxed_in": "r²SCAN+U (U = 2.5 eV on Fe)", "starting_structure": "a calculated one from the Materials Project"}, "ground_state": {"method": "r²SCAN+U", "program": "dft", "energy_above_hull_meV_per_atom": 0, "magnetic_order": "antiferromagnetic"}, "notes_on_the_results": {"notes": ["Electrons, whose edge lies at the zone-boundary point k = (1, 0, 0): 83 mₑ at 9° from the normal to the ab plane, 280 along b and 1400 at 9° from a, with a harmonic mean of 180. Their density-of-states mass, with all bands and valleys, is 25.2 mₑ. At the edge's own wavevector, the next band of its spin lies 0.05 eV higher. Among the states within 0.1 eV of the edge, that vertical distance falls to about 0.03 eV.", "Holes, whose edge lies at the zone-boundary point k = (1, 0, 0): 1000 mₑ at 2° from a, 1800 along b and 12000 at 2° from the normal to the ab plane, with a harmonic mean of 1900. Their density-of-states mass, with all bands and valleys, is 27.7 mₑ. At the edge's own wavevector, the next band of its spin lies 1.50 eV lower. Among the states within 0.1 eV of the edge, that vertical distance falls to about 1.49 eV."], "on_the_method": {"known_error": "We have no test on magnets or on bands as narrow as its electrons' and holes', whose masses depend strongly on the functional and the U, and whose real carriers often hop as small polarons."}}, "run_times": {"this_property": ["r²SCAN+U single point with band energies, 4 runs (36 atoms, 84 k-points, spin-polarised): from 65 s (bands at 36 k-points) to 3.9 min (bands at 320 k-points) on 16 vCPUs (AMD EPYC), summing to 9.5 min.", "BoltzTraP2, band interpolation and Boltzmann transport (36 atoms, 8 bands, 61 irreducible k-points): 5 s on 4 vCPUs (Intel Xeon).", "Together these used 2.5 vCPU-hours."]}}